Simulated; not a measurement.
{"formula": "Rb2AgBr3", "space_group": "Pnma", "property": "lattice thermal conductivity", "of": {"temperature_K": 300}, "method": {"name": "the phonons' Boltzmann equation with three-phonon, four-phonon and isotope scattering, and wave-like tunnelling between branches, on forces from r²SCAN+rVV10", "program": "The DFT code, phono3py 4.13 and FourPhonon 1.3, with our own scripts for the force constants", "known_error": "In our tests near 300 K, some in PBEsol, crystals that were too anharmonic for this method or had imaginary modes came out at 0.3 to 4 times the measured value."}, "notes": ["The crystal is taken as perfectly ordered, and any mixing of its elements on one kind of site, as in a solid solution, would usually lower the conductivity, and greatly if their masses differ widely.", "An element's sites are numbered in the order in which the structure lists them.", "Wavevectors q are in the reciprocal axes of the conventional cell.", "The remaining notes are on the crystal's structure and ground state.", "r²SCAN+rVV10 puts Cu's and Ag's filled d levels too high, so such a compound's gap is typically 1 to 2 eV too narrow, and can close."], "caution": "Some of these results are doubtful; see the notes after them.", "structure": {"cell": {"a": 9.474, "b": 4.627, "c": 18.512}, "sites": [["Rb", "4c", 0.073, 0.25, 0.2116], ["Rb", "4c", 0.248, 0.25, 0.9591], ["Ag", "4c", 0.1281, 0.25, 0.6348], ["Br", "4c", 0.0036, 0.25, 0.4009], ["Br", "4c", 0.1936, 0.25, 0.7767], ["Br", "4c", 0.3846, 0.25, 0.5722]], "relaxed_in": "r²SCAN+rVV10", "starting_structure": "a calculated one from the Materials Project"}, "values": {"conductivity_W_per_m_K": null}, "ground_state": {"method": "r²SCAN+rVV10", "program": "dft", "energy_above_hull_meV_per_atom": 0, "magnetic_order": "none"}, "notes_on_the_results": {"notes": ["The conductivity isn't settled, since in displacements as large as thermal motion's at 300 K the cubic forces are 36.9% of the harmonic ones, and we trust force constants of the lattice at rest only up to 30%. Its phonons' widths are on average 6.9% of their frequencies. The fitted force constants give no imaginary phonon.", "The solution itself came to 0.47 W/(m K), as a mean over directions. That and the figures below may be far off, and count as no values. In our tests, crystals that were too anharmonic mostly came out at 0.4 to 0.9 times their measured conductivities, but CuI at 4 times. The force constants were fitted to the forces in 58 randomly displaced supercells, with Born charges found by perturbation theory with r²SCAN.", "By direction, the solution came to 0.44 W/(m K) along a, 0.59 along b and 0.38 along c.", "The heat capacity is 1.21 MJ/(m³ K). In displacements as large as classical thermal motion's, the cubic forces are 37% of the harmonic ones. The strongest bonds set that figure, which says little of a loosely held atom. Over all the modes, most of which carry little heat, the phonons' widths are on average 6.9% of their frequencies. Four-phonon collisions make 17% of the scattering of those that carry the heat.", "Half of the heat is carried by phonons below 21 cm⁻¹, and nine tenths below 66, in a spectrum that reaches 150. Half is carried by free paths of over 10.0 nm, in modes that hold 0.96% of the heat capacity. Half is carried by phonons that are faster than 1.2 km/s, and half by those that live longer than 8.1 ps. These medians follow whichever modes still carry the heat, so more scattering can raise them.", "By frequency, in steps of 10 cm⁻¹ from zero, the shares of the heat are 10, 36, 22, 9, 5, 5, 4, 3 and 3%, with 3% above 90. By branch, counted from the lowest at each wavevector, the first 6 carry 21, 16, 16, 5, 10 and 2%, and the other 66 together 29%.", "These are the 8 modes with the largest shares of the heat on this mesh of 273 wavevectors, each with its number of equivalent wavevectors, its frequency, speed and lifetime, and their joint share: branch 3 at q = (0, 1/13, 0), ×2, 14 cm⁻¹, 2.4 km/s, 30 ps, 3.9%; branch 3 at q = (1/7, 0, 0), ×2, 12 cm⁻¹, 2.3 km/s, 32 ps, 3.3%; branch 5 at q = (1/7, 0, 1/3), ×4, 20 cm⁻¹, 2.3 km/s, 12 ps, 2.6%; branch 5 at q = (0, 1/13, 1/3), ×4, 21 cm⁻¹, 2.4 km/s, 9.9 ps, 2.2%; branch 3 at q = (1/7, 1/13, 0), ×4, 20 cm⁻¹, 2.3 km/s, 11 ps, 2.2%; branch 1 at q = (1/7, 1/13, 1/3), ×8, 12 cm⁻¹, 1.2 km/s, 20 ps, 2.1%; branch 5 at q = (1/7, 1/13, 1/3), ×8, 24 cm⁻¹, 2.1 km/s, 6.9 ps, 2.1%; branch 1 at q = (1/7, 1/13, 0), ×4, 8 cm⁻¹, 1.1 km/s, 49 ps, 2.0%. The modes nearest Γ also stand for the longer waves that the mesh misses, so their shares, and those of the lowest frequencies, depend on the mesh. The four-phonon rates are sampled at random, so the lifetime and share of a mode that is scattered mostly that way can be far off.", "It would be 16% higher without four-phonon scattering, the same with one isotope of each element, and the same by relaxation times, which treat every collision as resisting the flow. Tunnelling between modes gives 33% of it, or 0.15 W/(m K), which is left out of the shares of the heat above. Our own correction for the longest sound waves, which phono3py's mesh samples poorly, gives 9% of the conductivity. In grains of 100 nm, whose walls scatter every phonon, it is 0.42 W/(m K), or 89% as much. That includes 0.15 W/(m K) of tunnelling, which was calculated again with the walls' scattering added to the modes' widths. Of the heat in those grains, tunnelling aside, half is carried below 23 cm⁻¹ and nine tenths below 70, and the lowest three branches carry 48%. With tunnelling, the conductivity within such a grain is 0.39 W/(m K) along a, 0.53 along b and 0.34 along c. Tunnelling isn't calculated again for the mean values without four-phonon scattering and with one isotope of each element, but is held at 0.15 W/(m K).", "By the fitted force constants, the lowest optical mode at Γ is 22 cm⁻¹, moving the atoms mostly along b, with 38% of its kinetic energy on Br (21% on Br1 and 16% on Br3), 37% on Ag and 25% on Rb (24% on Rb2); and the lowest mode of the waves that double the cell, at q = (0, 0, 1/2), is 12 cm⁻¹, moving the atoms mostly along a, with 46% of its kinetic energy on Br (16% on Br2 and 15% on Br1), 33% on Rb (16% on Rb1 and 16% on Rb2) and 22% on Ag. Under 40 cm⁻¹ the fit can be off by tens of cm⁻¹, and can hide a weak instability. A mode can be low because its atoms are heavy, so these shares needn't show which atom is held most loosely.", "At 300 K its phonons are strongly damped. Heat then also shifts their frequencies, which is left out, and can change the value by a third or more.", "A separate calculation of its harmonic spectrum, by frozen waves, found no imaginary mode at its own wavevectors."]}, "run_times": {"this_property": ["Drawing of randomly displaced supercells: 2 s on 4 vCPUs (AMD EPYC).", "r²SCAN+rVV10 single point, 62 runs: from 8 s (72 atoms, 2 k-points) to 34 s (120 atoms, 2 k-points) on 16 vCPUs, summing to 19 min.", "r²SCAN DFPT permittivity and Born charges with their ground state (24 atoms, 12 k-points, further k-points of its own for the field's response): 34 s on 16 vCPUs (AMD EPYC).", "phono3py and FourPhonon, phonon Boltzmann transport with three-phonon scattering and randomly sampled four-phonon processes, after a fit of force constants to given forces (24 atoms, 273 three-phonon q-points): 5.3 min on 16 vCPUs (AMD EPYC).", "Together these used 6.8 vCPU-hours."]}}